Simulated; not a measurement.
{"series": "Permittivity and gap: anatase TiO₂ with n times 1 Nd for Ti and 1 interstitial H, in the lowest arrangement found, stress-free", "what_changes": "the share", "about": "These values are gathered from the members' own records, and the series may have further members that aren't given here. A pair of members is compared in the methods that have both. The methods disagree on it if two put it in opposite orders, each by more than any stated margin, and it's otherwise too close to tell if one is within that margin. Signs are counted likewise. A percentage is null where the mean size is within the margin. Agreement between methods doesn't show that they're right.", "quantities": [{"quantity": "1000 over the mean static permittivity", "methods_and_checks": [{"for": ["n = 0"], "about": "DFT in VASP at 0 K, in small ordered cells, from structures that the learned potential PET-MAD proposed. Each functional has its own relaxations. A ferroelectric cell's permittivity is that of one frozen domain. So a dopant or strain that makes it more polar can lower it here, and yet raise it at room temperature, by bringing the Curie point nearer. No such permittivity has a check against measurements. Of the checks against measurements that bear on such cells, r²SCAN+rVV10 passed 1 and missed 2, as the members' records say."}, {"for": ["n = 1 in 16 formula units, Ti₁₅NdHO₃₂", "n = 1 in 8 formula units, Ti₇NdHO₁₆"], "about": "DFT in VASP at 0 K, in small ordered cells, from structures that the learned potential PET-MAD proposed. Each functional has its own relaxations. A ferroelectric cell's permittivity is that of one frozen domain. So a dopant or strain that makes it more polar can lower it here, and yet raise it at room temperature, by bringing the Curie point nearer. No such permittivity has a check against measurements. Of the checks against measurements that bear on such cells, r²SCAN+rVV10 passed 1 and missed 3, as the members' records say. It missed the check of changes with doping and alloying. A doped cell is one arrangement in one shape of cell, either of which can decide the sign of a change."}], "members": [{"member": "n = 0", "r²SCAN+rVV10": 21.0, "PBEsol": 19.3, "LDA": 22.4}, {"member": "n = 1 in 16 formula units, Ti₁₅NdHO₃₂", "note": "By formal charges, its ions' shifts give a polarisation in µC/cm² of 3.2 in r²SCAN+rVV10, 3.6 in PBEsol and 5.3 in the LDA.", "r²SCAN+rVV10": 24.5, "PBEsol": 22.1, "LDA": 26.2}, {"member": "n = 1 in 8 formula units, Ti₇NdHO₁₆", "note": "By formal charges, its ions' shifts give a polarisation in µC/cm² of 6.5 in r²SCAN+rVV10, 6.4 in PBEsol and 7 in the LDA. Its own record lists a doubt.", "r²SCAN+rVV10": 27.5, "PBEsol": 23.7, "LDA": 32.6}], "agreement": {"margin": 0.4, "all methods": {"on_each_member's_sign": {"agree": 3, "disagree": 0}, "on_each_pair's_order": {"agree": 3, "disagree": 0}}, "PBEsol against r²SCAN+rVV10": {"on_each_member's_sign": {"agree": 3, "disagree": 0}, "on_each_pair's_order": {"agree": 3, "disagree": 0}, "mean_difference": -2.63, "mean_absolute_difference_as_percent_of_the_mean_size": 10.8, "mean_absolute_difference_in_changes_between_members_as_percent_of_their_mean_size": 32.3}, "LDA against r²SCAN+rVV10": {"on_each_member's_sign": {"agree": 3, "disagree": 0}, "on_each_pair's_order": {"agree": 3, "disagree": 0}, "mean_difference": 2.73, "mean_absolute_difference_as_percent_of_the_mean_size": 11.2, "mean_absolute_difference_in_changes_between_members_as_percent_of_their_mean_size": 56.9}}}, {"quantity": "the permittivity between fields of ±1 MV/cm along the most polarisable axis", "methods_and_checks": [{"for": ["n = 0"], "about": "DFT in VASP at 0 K, in small ordered cells, from structures that the learned potential PET-MAD proposed. Each functional has its own relaxations. Of the checks against measurements that bear on such cells, r²SCAN+rVV10 passed none and missed 1, as the members' records say."}, {"for": ["n = 1 in 16 formula units, Ti₁₅NdHO₃₂", "n = 1 in 8 formula units, Ti₇NdHO₁₆"], "about": "DFT in VASP at 0 K, in small ordered cells, from structures that the learned potential PET-MAD proposed. Each functional has its own relaxations. Of the checks against measurements that bear on such cells, r²SCAN+rVV10 passed none and missed 1, as the members' records say. A doped cell is one arrangement in one shape of cell, either of which can decide the sign of a change."}], "members": [{"member": "n = 0", "r²SCAN+rVV10": 57.3, "PBEsol": 62.6, "LDA": 53.1}, {"member": "n = 1 in 16 formula units, Ti₁₅NdHO₃₂", "r²SCAN+rVV10": 50.7, "PBEsol": 56.1, "LDA": 46.5}, {"member": "n = 1 in 8 formula units, Ti₇NdHO₁₆", "note": "Its own record lists a doubt.", "r²SCAN+rVV10": 49.0, "PBEsol": 56.9, "LDA": 37.2}], "agreement": {"margin": 1.6, "all methods": {"on_each_member's_sign": {"agree": 3, "disagree": 0}, "on_each_pair's_order": {"agree": 2, "disagree": 0, "too_close_to_tell": 1}}, "PBEsol against r²SCAN+rVV10": {"on_each_member's_sign": {"agree": 3, "disagree": 0}, "on_each_pair's_order": {"agree": 2, "disagree": 0, "too_close_to_tell": 1}, "mean_difference": 6.2, "mean_absolute_difference_as_percent_of_the_mean_size": 11.8, "mean_absolute_difference_in_changes_between_members_as_percent_of_their_mean_size": 31.3}, "LDA against r²SCAN+rVV10": {"on_each_member's_sign": {"agree": 3, "disagree": 0}, "on_each_pair's_order": {"agree": 3, "disagree": 0}, "mean_difference": -6.73, "mean_absolute_difference_as_percent_of_the_mean_size": 12.9, "mean_absolute_difference_in_changes_between_members_as_percent_of_their_mean_size": 91.6}}}, {"quantity": "the gap, in eV", "methods_and_checks": [{"for": ["n = 0"], "about": "DFT in VASP at 0 K, in small ordered cells, from structures that the learned potential PET-MAD proposed. Each functional has its own relaxations, but for the hybrids and any G₀W₀, which are on the r²SCAN+rVV10 structures. Of the checks against measurements that bear on such cells, HSE06 passed 1 and missed none, as the members' records say."}, {"for": ["n = 1 in 16 formula units, Ti₁₅NdHO₃₂", "n = 1 in 8 formula units, Ti₇NdHO₁₆"], "about": "DFT in VASP at 0 K, in small ordered cells, from structures that the learned potential PET-MAD proposed. Each functional has its own relaxations, but for the hybrids and any G₀W₀, which are on the r²SCAN+rVV10 structures. Of the checks against measurements that bear on such cells, HSE06 passed 1 and missed none, as the members' records say. A doped cell is one arrangement in one shape of cell, either of which can decide the sign of a change."}], "members": [{"member": "n = 0", "r²SCAN+rVV10": 2.55, "PBEsol": 2.14, "LDA": 2.11, "HSE06": 3.69, "dielectric-dependent hybrid": 3.5, "G₀W₀": 3.91}, {"member": "n = 1 in 16 formula units, Ti₁₅NdHO₃₂", "r²SCAN+rVV10": 2.46, "PBEsol": 2.09, "LDA": 2.09, "HSE06": 3.61, "dielectric-dependent hybrid": 3.53}, {"member": "n = 1 in 8 formula units, Ti₇NdHO₁₆", "note": "Its own record lists a doubt.", "r²SCAN+rVV10": 2.83, "PBEsol": 2.37, "LDA": 2.45, "HSE06": 4.01, "dielectric-dependent hybrid": 3.98}], "agreement": {"margin": 0.02, "all methods": {"on_each_member's_sign": {"agree": 3, "disagree": 0}, "on_each_pair's_order": {"agree": 2, "disagree": 1}}, "PBEsol against r²SCAN+rVV10": {"on_each_member's_sign": {"agree": 3, "disagree": 0}, "on_each_pair's_order": {"agree": 3, "disagree": 0}, "mean_difference": -0.413, "mean_absolute_difference_as_percent_of_the_mean_size": 15.8, "mean_absolute_difference_in_changes_between_members_as_percent_of_their_mean_size": 24.3}, "LDA against r²SCAN+rVV10": {"on_each_member's_sign": {"agree": 3, "disagree": 0}, "on_each_pair's_order": {"agree": 2, "disagree": 0, "too_close_to_tell": 1}, "mean_difference": -0.397, "mean_absolute_difference_as_percent_of_the_mean_size": 15.2, "mean_absolute_difference_in_changes_between_members_as_percent_of_their_mean_size": 18.9}, "HSE06 against r²SCAN+rVV10": {"on_each_member's_sign": {"agree": 3, "disagree": 0}, "on_each_pair's_order": {"agree": 3, "disagree": 0}, "mean_difference": 1.16, "mean_absolute_difference_as_percent_of_the_mean_size": 44.3, "mean_absolute_difference_in_changes_between_members_as_percent_of_their_mean_size": 10.8}, "dielectric-dependent hybrid against r²SCAN+rVV10": {"on_each_member's_sign": {"agree": 3, "disagree": 0}, "on_each_pair's_order": {"agree": 2, "disagree": 1}, "mean_difference": 1.06, "mean_absolute_difference_as_percent_of_the_mean_size": 40.4, "mean_absolute_difference_in_changes_between_members_as_percent_of_their_mean_size": 54.1}}}]}